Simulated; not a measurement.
{"series": "dissociative adsorption, as the face changes (reaction: SiH₃CH₃(g) → SiH₂CH₃* + H*; crystal: 4H-SiC; cover of the other sites: H; site: an atom of a step's edge and a top atom bonded to it)", "what_changes": "the face", "about": "These values are gathered from the members' own records, and the series may have further members that aren't given here. A pair of members is compared in the methods that have both. The methods disagree on it if two put it in opposite orders, each by more than any stated margin, and it's otherwise too close to tell if one is within that margin. Signs are counted likewise. A percentage is null where the mean size is within the margin. Agreement between methods doesn't show that they're right.", "quantities": [{"quantity": "the barrier from the lowest earlier minimum on the surface to the saddle, in eV", "methods_and_checks": ["Plane-wave PAW DFT on slabs in the DFT code, with no zero-point terms. A learned potential proposed the structures, r²SCAN+rVV10 converged them, and any other method is a single point on those. This sort of step missed our check against measurements. Against 3 measured activation energies of hydrides' and HCl's sticking on Si(001) and Ge(001), with zero-point terms added and the lowest of our mechanisms for each, r²SCAN+rVV10 was off by 0.33 eV on average (98% of their mean size), and too low in each. On the same structures the error was 0.26 eV (77%) in HSE06-D3(BJ), 0.21 eV (62%) in rev-vdW-DF2, 0.19 eV (57%) in RPBE. An apparent activation energy of sticking is only a rough measure of the saddle's energy from the gas. RPBE has no dispersion term, so can put a state that dispersion binds, as it does a large adsorbed molecule, far too high. The methods' agreement is therefore also counted without it."], "members": [{"member": "(000-1) with bilayer steps, at an atom of a step's edge and a top atom bonded to it (bare Si and bare C)", "r²SCAN+rVV10": 0.23, "HSE06-D3(BJ)": 0.19, "rev-vdW-DF2": 0.26, "RPBE": 0.18, "ωB97M-V": 0.26}, {"member": "(0001) with bilayer steps, at an atom of a step's edge and a top atom bonded to it (bare C and bare Si)", "note": "Its reaction energy is for the product in which SiH₂CH₃ goes to the Si atom and H to the C atom, and its other values are for a path on which SiH₂CH₃ goes to the C atom and H to the Si atom.", "r²SCAN+rVV10": 0.27, "HSE06-D3(BJ)": 0.2, "rev-vdW-DF2": 0.27, "RPBE": 0.28, "ωB97M-V": 0.27}], "agreement": {"margin": 0.03, "all methods but RPBE": {"on_each_member's_sign": {"agree": 2, "disagree": 0}, "on_each_pair's_order": {"agree": 0, "disagree": 0, "too_close_to_tell": 1}}, "all methods": {"on_each_member's_sign": {"agree": 2, "disagree": 0}, "on_each_pair's_order": {"agree": 0, "disagree": 0, "too_close_to_tell": 1}}, "HSE06-D3(BJ) against r²SCAN+rVV10": {"on_each_member's_sign": {"agree": 2, "disagree": 0}, "on_each_pair's_order": {"agree": 0, "disagree": 0, "too_close_to_tell": 1}, "mean_difference": -0.055, "mean_absolute_difference_as_percent_of_the_mean_size": 22.0, "mean_absolute_difference_in_changes_between_members_as_percent_of_their_mean_size": 75.0}, "rev-vdW-DF2 against r²SCAN+rVV10": {"on_each_member's_sign": {"agree": 2, "disagree": 0}, "on_each_pair's_order": {"agree": 0, "disagree": 0, "too_close_to_tell": 1}, "mean_difference": 0.015, "mean_absolute_difference_as_percent_of_the_mean_size": 6.0, "mean_absolute_difference_in_changes_between_members_as_percent_of_their_mean_size": 75.0}, "ωB97M-V against r²SCAN+rVV10": {"on_each_member's_sign": {"agree": 2, "disagree": 0}, "on_each_pair's_order": {"agree": 0, "disagree": 0, "too_close_to_tell": 1}, "mean_difference": 0.015, "mean_absolute_difference_as_percent_of_the_mean_size": 6.0, "mean_absolute_difference_in_changes_between_members_as_percent_of_their_mean_size": 75.0}, "RPBE against r²SCAN+rVV10": {"on_each_member's_sign": {"agree": 2, "disagree": 0}, "on_each_pair's_order": {"agree": 1, "disagree": 0}, "mean_difference": -0.02, "mean_absolute_difference_as_percent_of_the_mean_size": 12.0, "mean_absolute_difference_in_changes_between_members_as_percent_of_their_mean_size": 150.0}}}, {"quantity": "the largest rise on the whole way from the reactants to the products, any desorption included, in eV", "methods_and_checks": ["Plane-wave PAW DFT on slabs in the DFT code, with no zero-point terms. A learned potential proposed the structures, r²SCAN+rVV10 converged them, and any other method is a single point on those. This sort of step missed our check against measurements. Against 3 measured activation energies of hydrides' and HCl's sticking on Si(001) and Ge(001), with zero-point terms added and the lowest of our mechanisms for each, r²SCAN+rVV10 was off by 0.33 eV on average (98% of their mean size), and too low in each. On the same structures the error was 0.26 eV (77%) in HSE06-D3(BJ), 0.21 eV (62%) in rev-vdW-DF2, 0.19 eV (57%) in RPBE. An apparent activation energy of sticking is only a rough measure of the saddle's energy from the gas. RPBE has no dispersion term, so can put a state that dispersion binds, as it does a large adsorbed molecule, far too high. The methods' agreement is therefore also counted without it."], "members": [{"member": "(000-1) with bilayer steps, at an atom of a step's edge and a top atom bonded to it (bare Si and bare C)", "r²SCAN+rVV10": 0.23, "HSE06-D3(BJ)": 0.19, "rev-vdW-DF2": 0.26, "RPBE": 0.38, "ωB97M-V": 0.26}, {"member": "(0001) with bilayer steps, at an atom of a step's edge and a top atom bonded to it (bare C and bare Si)", "note": "Its reaction energy is for the product in which SiH₂CH₃ goes to the Si atom and H to the C atom, and its other values are for a path on which SiH₂CH₃ goes to the C atom and H to the Si atom.", "r²SCAN+rVV10": 0.27, "HSE06-D3(BJ)": 0.2, "rev-vdW-DF2": 0.27, "RPBE": 0.28, "ωB97M-V": 0.27}], "agreement": {"margin": 0.03, "all methods but RPBE": {"on_each_member's_sign": {"agree": 2, "disagree": 0}, "on_each_pair's_order": {"agree": 0, "disagree": 0, "too_close_to_tell": 1}}, "all methods": {"on_each_member's_sign": {"agree": 2, "disagree": 0}, "on_each_pair's_order": {"agree": 0, "disagree": 1}}, "HSE06-D3(BJ) against r²SCAN+rVV10": {"on_each_member's_sign": {"agree": 2, "disagree": 0}, "on_each_pair's_order": {"agree": 0, "disagree": 0, "too_close_to_tell": 1}, "mean_difference": -0.055, "mean_absolute_difference_as_percent_of_the_mean_size": 22.0, "mean_absolute_difference_in_changes_between_members_as_percent_of_their_mean_size": 75.0}, "rev-vdW-DF2 against r²SCAN+rVV10": {"on_each_member's_sign": {"agree": 2, "disagree": 0}, "on_each_pair's_order": {"agree": 0, "disagree": 0, "too_close_to_tell": 1}, "mean_difference": 0.015, "mean_absolute_difference_as_percent_of_the_mean_size": 6.0, "mean_absolute_difference_in_changes_between_members_as_percent_of_their_mean_size": 75.0}, "ωB97M-V against r²SCAN+rVV10": {"on_each_member's_sign": {"agree": 2, "disagree": 0}, "on_each_pair's_order": {"agree": 0, "disagree": 0, "too_close_to_tell": 1}, "mean_difference": 0.015, "mean_absolute_difference_as_percent_of_the_mean_size": 6.0, "mean_absolute_difference_in_changes_between_members_as_percent_of_their_mean_size": 75.0}, "RPBE against r²SCAN+rVV10": {"on_each_member's_sign": {"agree": 2, "disagree": 0}, "on_each_pair's_order": {"agree": 0, "disagree": 1}, "mean_difference": 0.08, "mean_absolute_difference_as_percent_of_the_mean_size": 32.0, "mean_absolute_difference_in_changes_between_members_as_percent_of_their_mean_size": 350.0}}}, {"quantity": "the saddle's energy from the gas, in eV", "methods_and_checks": ["Plane-wave PAW DFT on slabs in the DFT code, with no zero-point terms. A learned potential proposed the structures, r²SCAN+rVV10 converged them, and any other method is a single point on those. This sort of step missed our check against measurements. Against 3 measured activation energies of hydrides' and HCl's sticking on Si(001) and Ge(001), with zero-point terms added and the lowest of our mechanisms for each, r²SCAN+rVV10 was off by 0.33 eV on average (98% of their mean size), and too low in each. On the same structures the error was 0.26 eV (77%) in HSE06-D3(BJ), 0.21 eV (62%) in rev-vdW-DF2, 0.19 eV (57%) in RPBE. An apparent activation energy of sticking is only a rough measure of the saddle's energy from the gas. RPBE has no dispersion term, so can put a state that dispersion binds, as it does a large adsorbed molecule, far too high. The methods' agreement is therefore also counted without it."], "members": [{"member": "(000-1) with bilayer steps, at an atom of a step's edge and a top atom bonded to it (bare Si and bare C)", "r²SCAN+rVV10": -0.26, "HSE06-D3(BJ)": -0.46, "rev-vdW-DF2": -0.2, "RPBE": 0.38, "ωB97M-V": -0.29}, {"member": "(0001) with bilayer steps, at an atom of a step's edge and a top atom bonded to it (bare C and bare Si)", "note": "Its reaction energy is for the product in which SiH₂CH₃ goes to the Si atom and H to the C atom, and its other values are for a path on which SiH₂CH₃ goes to the C atom and H to the Si atom.", "r²SCAN+rVV10": -0.4, "HSE06-D3(BJ)": -0.58, "rev-vdW-DF2": -0.33, "RPBE": 0.23, "ωB97M-V": -0.42}], "agreement": {"margin": 0.03, "all methods but RPBE": {"on_each_member's_sign": {"agree": 2, "disagree": 0}, "on_each_pair's_order": {"agree": 1, "disagree": 0}}, "all methods": {"on_each_member's_sign": {"agree": 0, "disagree": 2}, "on_each_pair's_order": {"agree": 1, "disagree": 0}}, "HSE06-D3(BJ) against r²SCAN+rVV10": {"on_each_member's_sign": {"agree": 2, "disagree": 0}, "on_each_pair's_order": {"agree": 1, "disagree": 0}, "mean_difference": -0.19, "mean_absolute_difference_as_percent_of_the_mean_size": 57.6, "mean_absolute_difference_in_changes_between_members_as_percent_of_their_mean_size": 14.3}, "rev-vdW-DF2 against r²SCAN+rVV10": {"on_each_member's_sign": {"agree": 2, "disagree": 0}, "on_each_pair's_order": {"agree": 1, "disagree": 0}, "mean_difference": 0.065, "mean_absolute_difference_as_percent_of_the_mean_size": 19.7, "mean_absolute_difference_in_changes_between_members_as_percent_of_their_mean_size": 7.1}, "ωB97M-V against r²SCAN+rVV10": {"on_each_member's_sign": {"agree": 2, "disagree": 0}, "on_each_pair's_order": {"agree": 1, "disagree": 0}, "mean_difference": -0.025, "mean_absolute_difference_as_percent_of_the_mean_size": 7.6, "mean_absolute_difference_in_changes_between_members_as_percent_of_their_mean_size": 7.1}, "RPBE against r²SCAN+rVV10": {"on_each_member's_sign": {"agree": 0, "disagree": 2}, "on_each_pair's_order": {"agree": 1, "disagree": 0}, "mean_difference": 0.635, "mean_absolute_difference_as_percent_of_the_mean_size": 192.4, "mean_absolute_difference_in_changes_between_members_as_percent_of_their_mean_size": 7.1}}}, {"quantity": "the adsorption energy, in eV", "methods_and_checks": ["Plane-wave PAW DFT on slabs in the DFT code, with no zero-point terms. A learned potential proposed the structures, r²SCAN+rVV10 converged them, and any other method is a single point on those. This sort of step missed our check against measurements. Against 3 measured activation energies of hydrides' and HCl's sticking on Si(001) and Ge(001), with zero-point terms added and the lowest of our mechanisms for each, r²SCAN+rVV10 was off by 0.33 eV on average (98% of their mean size), and too low in each. On the same structures the error was 0.26 eV (77%) in HSE06-D3(BJ), 0.21 eV (62%) in rev-vdW-DF2, 0.19 eV (57%) in RPBE. An apparent activation energy of sticking is only a rough measure of the saddle's energy from the gas. RPBE has no dispersion term, so can put a state that dispersion binds, as it does a large adsorbed molecule, far too high. The methods' agreement is therefore also counted without it."], "members": [{"member": "(000-1) with bilayer steps, at an atom of a step's edge and a top atom bonded to it (bare Si and bare C)", "r²SCAN+rVV10": -0.49, "HSE06-D3(BJ)": -0.65, "rev-vdW-DF2": -0.45, "RPBE": 0.21, "ωB97M-V": -0.55}, {"member": "(0001) with bilayer steps, at an atom of a step's edge and a top atom bonded to it (bare C and bare Si)", "note": "Its reaction energy is for the product in which SiH₂CH₃ goes to the Si atom and H to the C atom, and its other values are for a path on which SiH₂CH₃ goes to the C atom and H to the Si atom.", "r²SCAN+rVV10": -0.67, "HSE06-D3(BJ)": -0.78, "rev-vdW-DF2": -0.6, "RPBE": -0.05, "ωB97M-V": -0.69}], "agreement": {"margin": 0.03, "all methods but RPBE": {"on_each_member's_sign": {"agree": 2, "disagree": 0}, "on_each_pair's_order": {"agree": 1, "disagree": 0}}, "all methods": {"on_each_member's_sign": {"agree": 1, "disagree": 1}, "on_each_pair's_order": {"agree": 1, "disagree": 0}}, "HSE06-D3(BJ) against r²SCAN+rVV10": {"on_each_member's_sign": {"agree": 2, "disagree": 0}, "on_each_pair's_order": {"agree": 1, "disagree": 0}, "mean_difference": -0.135, "mean_absolute_difference_as_percent_of_the_mean_size": 23.3, "mean_absolute_difference_in_changes_between_members_as_percent_of_their_mean_size": 27.8}, "rev-vdW-DF2 against r²SCAN+rVV10": {"on_each_member's_sign": {"agree": 2, "disagree": 0}, "on_each_pair's_order": {"agree": 1, "disagree": 0}, "mean_difference": 0.055, "mean_absolute_difference_as_percent_of_the_mean_size": 9.5, "mean_absolute_difference_in_changes_between_members_as_percent_of_their_mean_size": 16.7}, "ωB97M-V against r²SCAN+rVV10": {"on_each_member's_sign": {"agree": 2, "disagree": 0}, "on_each_pair's_order": {"agree": 1, "disagree": 0}, "mean_difference": -0.04, "mean_absolute_difference_as_percent_of_the_mean_size": 6.9, "mean_absolute_difference_in_changes_between_members_as_percent_of_their_mean_size": 22.2}, "RPBE against r²SCAN+rVV10": {"on_each_member's_sign": {"agree": 1, "disagree": 1}, "on_each_pair's_order": {"agree": 1, "disagree": 0}, "mean_difference": 0.66, "mean_absolute_difference_as_percent_of_the_mean_size": 113.8, "mean_absolute_difference_in_changes_between_members_as_percent_of_their_mean_size": 44.4}}}, {"quantity": "the reaction energy, in eV", "methods_and_checks": ["Plane-wave PAW DFT on slabs in the DFT code, with no zero-point terms. A learned potential proposed the structures, r²SCAN+rVV10 converged them, and any other method is a single point on those. This sort of step missed our check against measurements. Against 3 measured activation energies of hydrides' and HCl's sticking on Si(001) and Ge(001), with zero-point terms added and the lowest of our mechanisms for each, r²SCAN+rVV10 was off by 0.33 eV on average (98% of their mean size), and too low in each. On the same structures the error was 0.26 eV (77%) in HSE06-D3(BJ), 0.21 eV (62%) in rev-vdW-DF2, 0.19 eV (57%) in RPBE. An apparent activation energy of sticking is only a rough measure of the saddle's energy from the gas. RPBE has no dispersion term, so can put a state that dispersion binds, as it does a large adsorbed molecule, far too high. The methods' agreement is therefore also counted without it."], "members": [{"member": "(000-1) with bilayer steps, at an atom of a step's edge and a top atom bonded to it (bare Si and bare C)", "r²SCAN+rVV10": -3.16, "HSE06-D3(BJ)": -3.36, "rev-vdW-DF2": -2.99, "RPBE": -2.24, "ωB97M-V": -3.33}, {"member": "(0001) with bilayer steps, at an atom of a step's edge and a top atom bonded to it (bare C and bare Si)", "note": "Its reaction energy is for the product in which SiH₂CH₃ goes to the Si atom and H to the C atom, and its other values are for a path on which SiH₂CH₃ goes to the C atom and H to the Si atom.", "r²SCAN+rVV10": -2.91, "HSE06-D3(BJ)": -3.13, "rev-vdW-DF2": -2.78, "RPBE": -2.21, "ωB97M-V": -2.97}], "agreement": {"margin": 0.03, "all methods but RPBE": {"on_each_member's_sign": {"agree": 2, "disagree": 0}, "on_each_pair's_order": {"agree": 1, "disagree": 0}}, "all methods": {"on_each_member's_sign": {"agree": 2, "disagree": 0}, "on_each_pair's_order": {"agree": 0, "disagree": 0, "too_close_to_tell": 1}}, "HSE06-D3(BJ) against r²SCAN+rVV10": {"on_each_member's_sign": {"agree": 2, "disagree": 0}, "on_each_pair's_order": {"agree": 1, "disagree": 0}, "mean_difference": -0.21, "mean_absolute_difference_as_percent_of_the_mean_size": 6.9, "mean_absolute_difference_in_changes_between_members_as_percent_of_their_mean_size": 8.0}, "rev-vdW-DF2 against r²SCAN+rVV10": {"on_each_member's_sign": {"agree": 2, "disagree": 0}, "on_each_pair's_order": {"agree": 1, "disagree": 0}, "mean_difference": 0.15, "mean_absolute_difference_as_percent_of_the_mean_size": 4.9, "mean_absolute_difference_in_changes_between_members_as_percent_of_their_mean_size": 16.0}, "ωB97M-V against r²SCAN+rVV10": {"on_each_member's_sign": {"agree": 2, "disagree": 0}, "on_each_pair's_order": {"agree": 1, "disagree": 0}, "mean_difference": -0.115, "mean_absolute_difference_as_percent_of_the_mean_size": 3.8, "mean_absolute_difference_in_changes_between_members_as_percent_of_their_mean_size": 44.0}, "RPBE against r²SCAN+rVV10": {"on_each_member's_sign": {"agree": 2, "disagree": 0}, "on_each_pair's_order": {"agree": 0, "disagree": 0, "too_close_to_tell": 1}, "mean_difference": 0.81, "mean_absolute_difference_as_percent_of_the_mean_size": 26.7, "mean_absolute_difference_in_changes_between_members_as_percent_of_their_mean_size": 88.0}}}]}